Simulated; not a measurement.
{"formula": "Ta4Ru2N", "space_group": "Fd-3m", "property": "Mössbauer parameters", "of": {"nucleus": "99Ru"}, "method": {"name": "r²SCAN", "program": "dft", "known_error": "In our tests its isomer shifts missed 11 measured ones by 0.06 mm/s on average, of a range of 1.9."}, "notes": ["The parameters are for atoms at rest. Velocities are for the γ ray of 89.4 keV. The coupling is eQVzz, for the excited level's tabulated quadrupole moment Q of +231 mb (Stone, IAEA, INDC(NDS)-0833, 2021).", "The isomer shift is against Ru metal, from the density at the nucleus by a straight line that is fitted to the measured shifts of 11 sites. Four of those are complex ions, which we calculated in salts of our own choice. We haven't compared this nucleus's calculated couplings with measured ones.", "Spin–orbit coupling is left out, which can move the gradients at and beside Ta. In our tests it moved some heavy elements' by next to nothing, and Bi's in Bi₂Se₃ by over half."], "structure": {"origin_choice": 2, "cell": {"a": 11.852}, "sites": [["Ta", "16c", 0, 0, 0], ["Ta", "48f", 0.441, 0.125, 0.125], ["Ru", "32e", 0.2161, 0.2161, 0.2161], ["N", "16d", 0.5, 0.5, 0.5]], "relaxed_in": "r²SCAN", "starting_structure": "a guess, made by putting other elements into another crystal's structure, and relaxing or resizing it with learned potentials"}, "values": {"sites": {"Ru": {"isomer_shift_mm_per_s": 0.1, "quadrupole_coupling_mm_per_s": 0.27, "Vzz_1e21_V_per_m2": 3.49, "asymmetry": 0, "Vzz_axis": "along ⟨111⟩"}}}, "ground_state": {"method": "r²SCAN", "program": "dft", "energy_above_hull_meV_per_atom": 40, "magnetic_order": "none"}, "notes_on_the_results": {"notes": ["By Löwdin's projections, Ru's d orbitals hold 7.30 electrons, and dxy + dx²−y² − (dxz + dyz)/2 − dz² is +0.06, with z along the axis of Vzz. These counts move charge from anions to cations, so they compare only between sites with like neighbours, and to about 0.03 electron. A positive imbalance makes Vzz more positive, but uneven p orbitals, which aren't counted, often outweigh it."]}, "run_times": {"this_property": ["r²SCAN single point with electric field gradients (28 atoms, 6×6×6 k-mesh): 17 s on 16 vCPUs (Intel Xeon).", "r²SCAN single point with electric field gradients (28 atoms, 5×5×5 k-mesh): 37 s on 4 vCPUs (Intel Xeon).", "r²SCAN single point (28 atoms, 6×6×6 k-mesh): 26 s on 16 vCPUs (Intel Xeon).", "Together these used 14 vCPU-minutes."]}}